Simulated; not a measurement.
{"formula": "ZrTaC", "space_group": "Pmmn", "property": "Bader charges", "method": {"name": "r²SCAN, with Bader's analysis of the density", "program": "our DFT code", "known_error": "In our tests on over 100 crystals, our DFT code's and VASP's mean charges of an element differed by 0.01 e in the median, and by about 0.3 e at most, in perchlorates, where our DFT code's match a calculation with all the electrons."}, "notes": ["A Bader charge is not an oxidation state: in a salt it's usually smaller, and in an alloy it also counts how the atoms share the space.", "Our own script averages the atoms' charges, and gives any maximum of the density on a bond between two like atoms of a non-metal or metalloid to those atoms.", "Electrons between the atoms, as in an electride, count as an atom's unless the density has a maximum there.", "The values leave out spin–orbit coupling."], "structure": {"origin_choice": 2, "cell": {"a": 3.267, "b": 4.339, "c": 6.608}, "sites": [["Zr", "2a", 0.25, 0.25, 0.1359], ["Ta", "2a", 0.25, 0.25, 0.6019], ["C", "2b", 0.25, 0.75, 0.621]], "relaxed_in": "r²SCAN", "starting_structure": "a calculated one from the Alexandria database"}, "values": {"mean_charges_e": {"Zr": 1.01, "Ta": 1.16, "C": -2.17}, "mean_basin_volumes_Å3": {"Zr": 18.2, "Ta": 16.0, "C": 12.6}}, "ground_state": {"method": "r²SCAN", "program": "our DFT code", "energy_above_hull_meV_per_atom": 113, "magnetic_order": "none"}, "run_times": {"this_property": ["Our DFT code, r²SCAN single point with Bader charges (6 atoms, 972 k-points): 21 s on 4 vCPUs (AMD EPYC)."]}}